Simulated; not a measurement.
{"film": "amorphous In–Ga–Zn oxide (In:Ga:Zn = 5:1:6)", "defect": "an oxygen vacancy", "method": "Plane-wave PAW DFT in VASP 6.6.1, with the potentials In_d, Ga_d_GW, Zn, O and H, at 450 eV, in a periodic amorphous cell of about 72 metal atoms, made self-consistent at the one k-point (¼, ¼, ¼). Each run begins with a rough one in PBEsol, which in a charged cell gives a BRMIX warning, as it starts from neutral atoms. Every run is a single point at a structure that r²SCAN relaxed in our DFT code, in a cell that a learned potential had quenched. A defect's structure is a minimum from a search about one site. It needn't be the lowest there, nor its charge the stable one. The cell has one defect for about 100 O, and a uniform background cancels any charge. Its O are matched to the perfect film's by the least movement, which also names any vacant site, and a distance from the defect is from the nearest of that site and its H. The O K edge is the absorption of X-rays by one O's 1s electron, in the dipole approximation, as the mean of three polarisations. The cell is made self-consistent, without spin, with a whole 1s electron or half of one taken from that O and from the cell, in the meta-GGA r²SCAN or LAK. With that density held, the empty levels are found at four special k-points. A line's energy is its level, plus the cost in total energy of the whole hole in the same functional, plus one constant for each method, which puts crystalline ZnO's highest peak at 537.6 eV, the median of seven published spectra, which span 1.1 eV. Lines are Gaussians, 1 eV wide at half height, and there are no vibrations or excitations of a second electron. Everything is for 528 to 548 eV. The edge is where the cross-section first reaches 0.25 Mb, the mean energy is weighted by it, and a peak is a maximum that stands out by 3% of the highest. An initial-state shift is the depth of r²SCAN's 1s level with no hole, less the mean in the perfect cell. For that, the levels of the half of the atoms that lie furthest from the defect are aligned with the perfect cell's. The O is the hydroxyl's, or at a vacancy the one within 4 Å whose level the vacancy changes most, up or down. It's compared with the O at the same site of the perfect film. A film's spectrum would be the mean over all its O. The initial-state shifts aren't corrected for the charged defect's periodic images or background. In, Ga and Zn count as bonded to O within 2.65, 2.35 and 2.5 Å, and to H within 2.45, 2.2 and 2.25, and H to O within 1.3.", "film's_making": "The film is modelled by 7 cubic, periodic and stoichiometric cells of 162 atoms, with no surface and no hydrogen of their own. A learned potential cooled each from a melt, at 10 K/ps from 1,900 to 700 K, at no pressure. 1 more of this film's cells was dropped for beginning to crystallise. r²SCAN relaxed the cells to zero pressure, though a cube keeps a shear stress of about 1 GPa, and aged them: it put a vacancy (neutral, and +2) or a proton at each O, or a hydride beside each metal atom, relaxed, undid that and relaxed again, and kept any form that was over 0.04 eV lower with no O–O or metal–metal bond. A wider search can still find lower ones. A sputtered or ALD film isn't made so, and its structure may differ.", "known_errors": "At three sites in r²SCAN with a whole hole, a 3×3×3 mesh in place of the four k-points changed the cross-section by 1% on average, and moved the edge and peaks by at most 0.1 eV, though a faint peak can come or go. No larger cell was tried, and no second code has repeated a spectrum.", "lab_check": "Six measured peaks of crystalline β-Ga₂O₃, In₂O₃ and Mg(OH)₂ were compared with our nearest ones. On the scale that we had fixed beforehand, from the highest peaks of ZnO and MgO, r²SCAN's with a whole hole were 1.0 eV off on average, or 30% of the peaks' spacing, which misses our bar of 15%. That matched different peaks of MgO, so after seeing the spectra we set the scale here on ZnO alone. On it the miss is 0.5 eV (15%) with a whole hole in either functional, which is no fresh test. Half a hole does as well on the oxides, but gives no separate first peak in the hydroxide. The heights weren't checked, and we found no measured spectrum of a film like these or of a defect.", "series": "O K edges: oxygen vacancies in amorphous In–Ga–Zn oxide (In:Ga:Zn = 5:1:6)", "cell": {"name": "cell 1, site 149", "atoms_with_no_defect": "In30 Ga6 Zn36 O90", "side_Å": 12.66, "film's_density_g/cm³": 6.14}, "charge": "+2", "metals_about_the_vacant_site_in_the_perfect_film": "In2Zn2", "atoms_within_4_Å_of_the_defect_or_described_below,_by_their_numbers_in_this_cell,_xyz_in_Å": "the vacant site: 0.00 0.00 0.00; Zn 40: 0.51 -1.93 0.14; O 82: 1.90 -0.76 -0.54; O 143: -1.99 0.13 1.02; Zn 61: -0.51 0.04 2.34; In 26: 1.79 1.34 -0.86; O 129: -1.31 -2.25 -0.19; In 25: -2.52 -0.51 -0.88; O 90: 0.92 0.88 -2.65; Zn 58: -2.01 2.14 0.73; O 115: -2.23 1.53 -1.38; O 88: 2.03 2.15 1.04; O 121: -0.86 1.98 2.45; Zn 63: 1.71 -1.74 -2.31; O 133: 1.32 0.02 3.14; Zn 39: -0.84 1.78 -2.83; O 113: 1.48 -2.70 1.63; O 92: -0.91 -1.80 2.97; Zn 51: 3.10 -1.87 0.78; O 94: 1.05 -3.36 -1.28; Zn 42: 2.87 0.86 2.38", "O": "atom 82", "is": "the most changed O within 4 Å", "neighbours_(and_how_many_O_each_metal_has)": "Zn at 1.95 Å (4 O), Zn at 2.03 Å (4 O), Zn at 2.10 Å (4 O), In at 2.12 Å (4 O)", "from_the_defect_Å": 2.12, "in_the_perfect_film": "Zn at 1.97 Å (4 O), Zn at 2.02 Å (4 O), In at 2.11 Å (5 O), Zn at 2.12 Å (5 O)", "moved_from_there_Å": 0.59, "initial-state_shift_in_r²SCAN_eV": 0.45, "of_which_the_change_from_the_perfect_film_eV": 0.71, "absorption_in_the_perfect_film": {"cross-section_in_Mb_at_every_0.5_eV_from_528_eV": {"r²SCAN, whole hole": "0.00 0.00 0.00 0.00 0.01 0.03 0.10 0.22 0.38 0.55 0.78 0.98 0.99 0.85 0.72 0.64 0.53 0.55 0.71 0.84 0.82 0.72 0.60 0.53 0.54 0.60 0.61 0.59 0.59 0.58 0.55 0.43 0.34 0.33 0.30 0.27 0.28 0.30 0.29 0.31 0.36", "r²SCAN, half a hole": "0.00 0.00 0.00 0.01 0.04 0.08 0.17 0.27 0.36 0.52 0.79 1.02 1.02 0.92 0.82 0.66 0.58 0.69 0.90 1.01 0.97 0.85 0.72 0.64 0.67 0.71 0.72 0.73 0.76 0.80 0.67 0.51 0.47 0.41 0.34 0.34 0.35 0.32 0.33 0.38 0.43", "LAK, whole hole": "0.00 0.00 0.00 0.00 0.01 0.04 0.12 0.25 0.40 0.57 0.80 0.97 0.94 0.79 0.66 0.60 0.51 0.55 0.71 0.82 0.80 0.68 0.56 0.50 0.51 0.58 0.60 0.58 0.58 0.57 0.53 0.42 0.33 0.32 0.29 0.26 0.28 0.29 0.28 0.30 0.35"}, "peaks_in_eV_(and_Mb)": {"r²SCAN, whole hole": "533.7 (1.01), 537.6 (0.85), 540.8 (0.61)", "r²SCAN, half a hole": "533.7 (1.05), 537.6 (1.02), 542.4 (0.80)", "LAK, whole hole": "533.6 (0.98), 537.6 (0.83), 540.8 (0.61)"}, "edge_eV": {"r²SCAN, whole hole": 531.59, "r²SCAN, half a hole": 531.38, "LAK, whole hole": 531.5}, "mean_energy_eV": {"r²SCAN, whole hole": 538.48, "r²SCAN, half a hole": 538.69, "LAK, whole hole": 538.45}}, "absorption_with_the_defect": {"cross-section_in_Mb_at_every_0.5_eV_from_528_eV": {"r²SCAN, whole hole": "0.00 0.00 0.00 0.00 0.01 0.04 0.11 0.23 0.42 0.60 0.73 0.80 0.80 0.75 0.81 0.90 0.87 0.74 0.72 0.76 0.75 0.70 0.62 0.52 0.48 0.51 0.55 0.54 0.51 0.45 0.40 0.40 0.39 0.35 0.33 0.32 0.30 0.30 0.29 0.30 0.34", "r²SCAN, half a hole": "0.00 0.00 0.00 0.00 0.02 0.08 0.19 0.35 0.47 0.56 0.68 0.81 0.81 0.80 0.86 0.94 0.90 0.84 0.91 0.99 0.99 0.91 0.74 0.63 0.62 0.65 0.65 0.66 0.63 0.57 0.54 0.51 0.45 0.41 0.39 0.37 0.35 0.33 0.33 0.37 0.40", "LAK, whole hole": "0.00 0.00 0.00 0.00 0.01 0.06 0.14 0.27 0.46 0.63 0.72 0.75 0.74 0.73 0.80 0.87 0.81 0.70 0.71 0.75 0.72 0.66 0.57 0.49 0.46 0.50 0.54 0.52 0.49 0.43 0.39 0.39 0.38 0.34 0.33 0.31 0.29 0.29 0.29 0.30 0.34"}, "peaks_in_eV_(and_Mb)": {"r²SCAN, whole hole": "533.7 (0.81), 535.6 (0.91), 537.6 (0.77), 541.0 (0.55)", "r²SCAN, half a hole": "533.7 (0.82), 535.6 (0.94), 537.8 (1.00), 541.4 (0.66)", "LAK, whole hole": "533.6 (0.76), 535.5 (0.87), 537.5 (0.75), 541.0 (0.54)"}, "edge_eV": {"r²SCAN, whole hole": 531.55, "r²SCAN, half a hole": 531.19, "LAK, whole hole": 531.44}, "mean_energy_eV": {"r²SCAN, whole hole": 538.39, "r²SCAN, half a hole": 538.56, "LAK, whole hole": 538.33}}, "change_from_the_perfect_film_eV": {"edge": {"r²SCAN, whole hole": -0.04, "r²SCAN, half a hole": -0.19, "LAK, whole hole": -0.06}, "mean energy": {"r²SCAN, whole hole": -0.09, "r²SCAN, half a hole": -0.13, "LAK, whole hole": -0.11}}, "run_times": ["r²SCAN ground state, with core levels and field gradients, in VASP, 2 runs (161 to 162 atoms): 756 to 877 s each on 16 vCPUs (AMD EPYC, Intel Xeon).", "r²SCAN single point with a core hole, and its absorption at that density, in VASP, 2 runs (161 to 162 atoms): 2,237 to 2,847 s each on 16 vCPUs (AMD EPYC).", "r²SCAN single point with half a core hole, and its absorption at that density, in VASP, 2 runs (161 to 162 atoms): 1,666 to 2,361 s each on 16 vCPUs (AMD EPYC).", "LAK single point with a core hole, and its absorption at that density, in VASP, 2 runs (161 to 162 atoms): 2,476 to 2,516 s each on 16 vCPUs (AMD EPYC).", "LAK ground state, with core levels and field gradients, in VASP, 2 runs (161 to 162 atoms): 500 to 600 s each on 16 vCPUs (AMD EPYC, Intel Xeon)."]}